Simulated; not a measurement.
{"material": "amorphous Sb₁₈Ge₁₅Se₆₇", "nominal_atomic_percent": {"Ge": 15.0, "Sb": 18.0, "Se": 67.0}, "how_its_cells_were_made": "A learned potential (a NEP) cooled 6 melts of about 100 atoms (starting temperature 1200 K) at 0.7 K/ps, under 0.3 GPa, and another, PET-MAD, annealed them. VASP, in r²SCAN+rVV10 without spin, then relaxed each glass's atoms and volume at 0 K. The melts were cooled under a load, which was chosen to bring six trial glasses near their measured densities. So fast a quench leaves more disorder than a real glass has, and the composition may really crystallise or unmix.", "cell": "Number 3 of 5. One cell's values scatter about the glass's.", "atoms_in_the_cell": {"Ge": 15, "Sb": 18, "Se": 67}, "structure": {"method": "A learned potential's quench, last relaxed in r²SCAN+rVV10 by our DFT code.", "cubic_cell_side_angstrom": 14.461, "positions_angstrom": {"Ge": [[4.8, 8.33, 7.17], [2.63, 6.71, 4.84], [6.94, 10.59, 7.71], [2.69, 1.97, 7.35], [8.25, 4.38, 3.79], [6.9, 10.58, 3.06], [7.72, 13.06, 1.54], [11.82, 13.4, 11.91], [14.15, 3.0, 13.14], [0.79, 3.11, 9.53], [7.55, 4.45, 10.23], [3.96, 0.3, 1.76], [9.5, 2.76, 6.8], [13.49, 6.44, 12.67], [5.23, 8.52, 13.89]], "Sb": [[0.76, 2.89, 1.88], [10.64, 1.35, 2.5], [0.18, 12.71, 1.01], [0.39, 7.78, 7.06], [3.19, 11.63, 13.17], [8.44, 7.4, 2.32], [6.45, 1.62, 14.01], [5.84, 5.33, 13.19], [13.85, 11.08, 10.47], [3.15, 10.41, 9.64], [5.44, 1.15, 4.8], [9.1, 1.45, 10.64], [11.19, 11.05, 3.03], [11.76, 0.3, 6.02], [13.17, 9.52, 14.31], [9.49, 11.85, 9.49], [5.16, 0.63, 10.58], [14.35, 6.72, 2.7]], "Se": [[6.98, 8.23, 8.08], [0.31, 1.93, 7.51], [14.06, 5.18, 9.41], [2.06, 0.11, 0.39], [0.35, 7.39, 0.03], [7.32, 12.79, 3.85], [3.25, 13.17, 11.11], [11.78, 8.7, 1.9], [0.25, 1.64, 11.29], [9.76, 9.23, 9.66], [1.28, 5.46, 6.32], [11.39, 9.03, 6.22], [12.3, 4.45, 12.82], [4.82, 10.67, 6.58], [7.34, 7.47, 13.61], [3.7, 6.76, 13.41], [0.31, 13.08, 3.82], [4.39, 2.14, 12.54], [10.31, 13.82, 4.12], [9.29, 5.68, 9.11], [11.82, 9.18, 8.59], [10.57, 3.77, 8.75], [12.59, 13.28, 9.64], [3.16, 3.33, 9.27], [11.96, 8.13, 12.27], [1.67, 8.87, 5.03], [3.24, 14.12, 7.51], [10.3, 11.7, 12.31], [7.58, 3.95, 6.04], [5.42, 10.41, 12.53], [13.27, 11.45, 4.68], [11.37, 2.78, 5.24], [10.08, 5.85, 3.66], [6.58, 5.56, 2.58], [2.37, 5.8, 2.67], [1.8, 9.78, 11.83], [0.84, 6.27, 11.08], [12.62, 7.05, 5.8], [5.55, 14.27, 7.04], [4.68, 2.5, 1.71], [13.19, 4.48, 2.42], [5.6, 13.6, 0.33], [11.15, 1.1, 12.51], [3.09, 7.86, 8.75], [13.98, 0.79, 4.17], [8.3, 2.42, 2.48], [1.2, 10.48, 1.3], [7.87, 8.92, 4.39], [13.42, 1.54, 0.42], [6.88, 11.75, 9.78], [7.29, 14.3, 11.94], [0.98, 11.3, 8.44], [9.34, 14.4, 0.52], [4.59, 10.68, 2.62], [9.24, 0.5, 7.27], [5.7, 5.79, 10.67], [4.92, 6.81, 5.37], [8.6, 3.53, 12.18], [12.03, 12.45, 1.05], [14.13, 12.92, 12.65], [4.37, 8.56, 1.66], [1.55, 4.06, 14.11], [8.1, 10.77, 0.98], [8.87, 11.47, 6.73], [3.68, 2.94, 5.45], [6.93, 2.55, 9.02], [3.66, 13.89, 3.89]]}}, "density": {"method": "The volume that VASP's r²SCAN+rVV10 gave after the learned potential's quench.", "known_error": "It was about 4% under the measured density in 32 chalcogenide glasses and films.", "g_per_cm3": 4.71}, "thermal_conductivity": {"method": "Calculated by the harmonic theory of Allen and Feldman, in r²SCAN+rVV10 without spin, by our plane-wave PAW DFT code. That relaxed the cell's atoms again at its volume, to 0.003 eV/Å, and found its force constants by perturbation theory, at 300 eV and Γ. They were interpolated to 4×4×4 wavevectors, with the long-ranged forces of the Born charges. A mode's diffusivity sums its couplings to the others by the heat flux, and we gave that sum's delta function a Gaussian's standard deviation of 0.37 meV, which is four spacings of the lower half of the modes. The modes have Bose–Einstein statistics, and the structure is frozen at every temperature. Anharmonicity, the long free paths of sound waves, any electrons' heat and a film's interfaces are left out.", "known_error": "It usually reads low, and it failed its check on changes. For about 35 chalcogenide glasses and films at room temperature, it gave a median of about 0.75 of the measured value, and 0.6 to 1.15 for eight in ten. Most bulk selenides read about 0.7, as did Ge₂Sb₂Te₅, the best-measured film, while one laboratory's films and two Te-rich glasses mostly read high. It followed the changes among bulk Ge–Ga–Se glasses, but among like tellurides it did worse than assuming none. Other temperatures are unchecked, and many such glasses soften or crystallise below 600 K.", "at_300_k_w_per_m_k": 0.138, "along_x_y_and_z_at_300_k_w_per_m_k": [0.128, 0.135, 0.15], "by_temperature_w_per_m_k": {"100 K": 0.125, "150 K": 0.132, "200 K": 0.135, "250 K": 0.137, "300 K": 0.138, "400 K": 0.138, "500 K": 0.139, "600 K": 0.139}}, "dielectric_response": {"method": "Perturbation theory in r²SCAN+rVV10 by our DFT code, on one shifted k-point, with the ions' part from the harmonic modes at Γ. One soft mode can dominate that part in a cell.", "known_error": "These weren't checked against measurements, and defect levels in a quenched cell's gap can inflate them. In 99 chalcogenide cells the electronic constant was a median 6% above that of a method in VASP, and the static one 9%. In this cell, the program warned that the k-points may be too few for this response.", "electronic_dielectric_constant": 8.86, "static_dielectric_constant": 18.8, "mean_born_charges_e": {"Ge": 2.53, "Sb": 3.22, "Se": -1.43}}, "notes_on_the_results": {"remarks": ["One melt gave no relaxation. The relaxation stalled."]}, "run_times": ["r²SCAN+rVV10 relaxation, perturbation theory with a field and Allen–Feldman sums in our DFT code (100 atoms): 1,153 s on 16 vCPUs (AMD EPYC)."]}